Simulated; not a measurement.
{"formula": "Mn2Sc2O7", "space_group": "Fd-3m", "property": "a calculation that gave no result", "of": {"calculation": "a search for hops in a learned potential", "settings": {"ion": "Sc", "by": "interstitial"}}, "method": {"name": "a search for hops in a learned potential, for the crystal as relaxed in r²SCAN+U (U = 1.7 eV on Mn)", "program": "UPET 0.3.1, and the DFT code"}, "notes": ["The remaining notes are on the crystal's structure and ground state.", "In our tests on oxides, the gap in r²SCAN with a U missed measured ones by 0.5 eV on average, and was about as often too wide as too narrow.", "r²SCAN+U can choose the wrong magnetic order, or give one to a crystal that really has none."], "structure": {"origin_choice": 2, "cell": {"a": 9.59}, "sites": [["Mn", "16c", 0, 0, 0], ["Sc", "16d", 0.5, 0.5, 0.5], ["O", "8b", 0.375, 0.375, 0.375], ["O", "48f", 0.3351, 0.125, 0.125]], "relaxed_in": "r²SCAN+U (U = 1.7 eV on Mn)", "starting_structure": "a calculated one from the Materials Project"}, "ground_state": {"method": "r²SCAN+U", "program": "dft", "energy_above_hull_meV_per_atom": 0, "magnetic_order": "ferromagnetic"}, "notes_on_the_results": {"notes": ["No barrier is given for interstitial Sc in all three directions, since the search in the learned potential failed to reach the saddle of a hop that may decide the barrier. So DFT had no sound path to calculate. The search ran in the learned potential PET-OMat, in a supercell of 88 atoms that repeats every 9.6 Å, with the crystal's lattice held. The interstitial and its saddles were then relaxed again in a cell of 176 atoms (13.6 Å), whose energies are given. The potential has no notion of charge. The interstitial is at (0.00, 0.25, 0.00), with 7 O at 2.07 to 2.12 Å, 3 Mn at 2.63 Å and 3 Sc at 2.78 Å. Energies are counted from the interstitial's lowest form. The lowest hops are one in which 2 atoms move together, by 2.35 and 2.35 Å, with its saddle at 1.59 eV; one in which 2 atoms move together, by 4.18 and 2.35 Å, at 2.78 eV; another in which 2 atoms move together, by 2.35 and 2.35 Å, at 2.78 eV; one in which 2 atoms move together, by 4.07 and 2.35 Å, at 2.80 eV; one of 3.39 Å along ⟨110⟩, at 3.01 eV (2.35 in the smaller cell). Of 9 candidate hops, 5 were followed to a saddle. The search dropped 1 of the 9 beforehand, for lying over about 5 eV halfway or for sliding to another resting place. As the potential relaxes them, without DFT, the hops that it followed to a saddle cross the crystal in all three directions at 2.78 eV, which is at best an upper limit. That figure doesn't count as a value. Halfway along, and roughly relaxed by the potential in the smaller cell, one hop whose saddle wasn't reached lies at 1.96 eV. The search broke down there, so that is no result. Every barrier, place, length and energy here, but the perfect crystal's, comes from structures that the learned potential relaxed and DFT didn't. Fixed settings of the search for hops, unless a run says otherwise: BFGS relaxes the defect's forms to 0.015 eV/Å or for 150 steps, whichever comes first. Each hop is first relaxed halfway along, in up to 5 of the roomiest ways past the atoms in between. Only hops that may bear on a barrier, and a few more, get a band, by one of those ways. Another way gets one only if its middle lies below that band's top, so a lower way can be missed. A band starts with 5 to 9 images between its ends, and has springs of 1 eV/Å² and the improved tangent. FIRE moves it to 0.3 eV/Å or for 25 steps, and then, with its top image climbing and looser limits for the others, to 0.04 eV/Å or for 80 steps. A band that passes a resting place is split there. A top image that hasn't settled is then moved on its own, by BFGS. A hop is given up if its ends relax to other places, if over 0.12 eV/Å is left on its top image, or if an atom jumps over 2.2 Å between images. In a larger cell BFGS relaxes each form and saddle to 0.01 eV/Å or for 110 steps, with a saddle kept from moving along its unstable mode, or along its band if none is found. It counts as lost there if its fastest atom's distance to one of its 4 nearest neighbours changes by over 0.3 Å. Any band still running 120 minutes into the search is stopped, and so is any relaxation at 180 minutes. Fixed settings of the denser bands in PET-OMat: up to 12 hops that still have no saddle, and may decide the easiest path or the barrier that was asked for, get such bands from two starts, and keep the lower. Those have 7 to 35 images between their ends, whatever number the run has set, and springs of 5 eV/Å². FIRE moves them whole for up to 250 steps, and only then do their top images climb, by BFGS. They are given up 220 minutes into the search, and in this potential the search's other two limits on time are 180 minutes longer than usual. In the supercell the potential has 1.92 eV for the saddle that limits its own easiest path, and on the same structures, with no atom moved, a second potential, MACE-MPA-0, has 1.99 eV."]}, "run_times": {"this_calculation": ["The learned potential PET-OMat, relaxations and nudged elastic bands for an interstitial's hops, then single points of the smaller cell in MACE-MPA-0 (89 atoms, at least 5 paths, minima and saddles relaxed again with 177 atoms): 2.3 h on 16 vCPUs (AMD EPYC)."]}}